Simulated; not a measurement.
{"formula": "Sr2CaCu2", "space_group": "P4/mbm", "property": "plasma frequency and Fermi velocity", "method": {"name": "r²SCAN", "program": "The DFT code and BoltzTraP2 26.3.1", "known_error": "In our tests on 28 metals, its plasma frequencies missed the measured ones by 13% in the median and were mostly too high, most of all in the magnets Fe and FeSn, at 1.7 and 2.6 times the measured."}, "notes": ["BoltzTraP2 interpolated the bands from 475 irreducible k-points. The sums over the Fermi surface are at 300 K, without spin–orbit coupling. The plasma frequency is Drude's, unscreened. All electrons are taken to have one mean free path λ, which isn't calculated. Correlations that make electrons heavier are left out."], "structure": {"cell": {"a": 8.122, "c": 4.557}, "sites": [["Sr", "4g", 0.1714, 0.6714, 0], ["Ca", "2b", 0, 0, 0.5], ["Cu", "4h", 0.3925, 0.8925, 0.5]], "relaxed_in": "r²SCAN", "starting_structure": "a calculated one from the Alexandria database"}, "values": {"plasma_frequency_eV": 2.74, "rms_fermi_velocity_1e5_m_per_s": 3.68, "resistivity_times_mean_free_path_1e-16_ohm_m2": 26.4, "lowest_plasma_frequency_eV": 2.67, "highest_plasma_frequency_eV": 2.77, "resistivity_times_mean_free_path_along_best_axis_1e-16_ohm_m2": 24.8, "resistivity_times_mean_free_path_along_worst_axis_1e-16_ohm_m2": 30.3}, "ground_state": {"method": "r²SCAN", "program": "dft", "energy_above_hull_meV_per_atom": 71, "magnetic_order": "none"}, "notes_on_the_results": {"notes": ["The plasma frequency is 2.77 eV in the ab plane and 2.67 along c, with a root mean square of 2.74. On their own k-mesh, these sums have 0.63 states per eV and atom at the Fermi level.", "The resistivity times λ is 24.8 × 10⁻¹⁶ Ω m² in the ab plane and 30.3 along c, with a harmonic mean of 26.4."]}, "run_times": {"this_property": ["r²SCAN single point with band energies (10 atoms, 160 k-points, bands at 36 k-points): 22 s on 4 vCPUs (AMD EPYC).", "r²SCAN single point with band energies, 6 runs (10 atoms, 160 k-points): from 10 s (bands at 84 k-points) to 20 s (bands at 320 k-points) on 16 vCPUs (AMD EPYC), summing to 94 s.", "BoltzTraP2, band interpolation and Boltzmann transport, 4 runs (10 atoms, 6 bands): from 3 s (36 irreducible k-points) to 4 s (475 irreducible k-points) on 4 vCPUs (AMD EPYC), summing to 13 s.", "Together these used 27 vCPU-minutes."]}}